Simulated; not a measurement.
{"formula": "PdPt2Ag", "space_group": "R-3m", "property": "orbital make-up of the electronic states", "method": {"name": "r²SCAN, with Löwdin's projections of the states", "program": "our DFT code", "known_error": "In our tests on 61 crystals, our DFT code and VASP agreed within 0.05 eV on a centre and 1 point on a share nine times in ten, but another choice of orbitals often changes a share by 10 to 60% of itself, and typically moves a centre by 0.1 eV, or by 0.3 for an early metal's d and 0.7 for a metal's p."}, "notes": ["Our DFT code projects the states on free atoms' orbitals, made orthogonal by Löwdin's method, and our own script averages over energy, so counts and shares are approximate.", "A shell's centre is the mean energy of the middle 80% of its filled states, over all its element's atoms, and its marks are the means around their 10% and 90% points. Its count includes its share of the bonds, so a formally empty shell has one too.", "Energies are from the Fermi level, and states are counted down to −12 eV. A shell may have gaps between its marks, so its centre is a mean and needn't be a level. Weight in a distant band can pull a mark far out, and the centre too.", "Densities of states are of both spins, and are converged to about 5%, except beside narrow peaks and in dips. Those at the Fermi level are averaged over about 0.1 eV, so beside a steep edge they take in its tail.", "The rest of the states lies in shells that aren't named, such as most elements' outer s, or in no orbital, as between the atoms. Most metals' empty p shells aren't projected on, so their neighbours' counts and shares take in part of that weight.", "These states are calculated without spin–orbit coupling, which would split Pt 5d.", "The remaining notes are on the crystal's structure and ground state.", "r²SCAN can give a metal moments that are too large, or that the real one lacks, and can choose the wrong order."], "caution": "The crystal's structure or ground state is in some doubt; see the notes after the results.", "structure": {"cell": {"a": 2.767, "c": 28.184}, "sites": [["Pd", "3a", 0, 0, 0], ["Pt", "6c", 0, 0, 0.2515], ["Ag", "3b", 0, 0, 0.5]], "relaxed_in": "r²SCAN", "starting_structure": "a calculated one from the Alexandria database"}, "values": {"filled_shells": {"Pd 4d": {"electrons_per_atom": 9.2, "centre_eV": -2.53, "lower_mark_eV": -4.8, "upper_mark_eV": -0.4}, "Pt 5d": {"electrons_per_atom": 9.0, "centre_eV": -2.97, "lower_mark_eV": -5.5, "upper_mark_eV": -0.6}, "Ag 4d": {"electrons_per_atom": 9.8, "centre_eV": -4.44, "lower_mark_eV": -6.1, "upper_mark_eV": -2.4}}, "states_at_the_fermi_level_per_eV_per_atom": 0.92, "mean_states_per_eV_per_atom_in_ranges_from_the_fermi_level": {"−1.5 to 0 eV": 1.35, "−0.3 to 0 eV": 1.43, "0 to 0.3 eV": 0.82, "0 to 1.5 eV": 0.41}, "shares_at_the_fermi_level_percent": {"Pt 5d": 53, "Pd 4d": 36, "Ag 4d": 3, "the rest": 8}, "states_at_the_fermi_level_per_eV_per_atom_of_its_element": {"Pd 4d": 1.33, "Pt 5d": 0.98, "Ag 4d": 0.098}}, "ground_state": {"method": "r²SCAN", "program": "our DFT code", "energy_above_hull_meV_per_atom": 15, "magnetic_order": "ferromagnetic", "kind_of_order_is_decided_in_this_method": false}, "notes_on_the_results": {"notes": ["Within 1.5 eV of the Fermi level the density of states, per eV and atom and averaged over about 0.1 eV, is highest (1.59) at −0.30 eV. Within 1.5 eV of the Fermi level it is lowest (0.27) at +1.10 eV.", "The remaining notes are on the crystal's structure and ground state.", "The magnetic order is undecided, since the lowest states are too close to rank with confidence."]}, "run_times": {"this_property": ["Our DFT code, r²SCAN single point with density of states (4 atoms, 15×15×15 k-mesh, 27×27×27 k-mesh for the density of states, spin-polarised): 57 s on 16 vCPUs (AMD EPYC)."]}}